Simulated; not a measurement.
{"material": "amorphous Pr₀.₈Al₀.₂O₁.₅ on 4H-SiC", "family": "amorphous insulators on GaN and silicon carbide", "design": {"channel": "4H-SiC", "host": "Pr", "guest": "Al", "share": 0.2, "nitrogen": 0}, "what": "one periodic stack of partly crystallised Pr₀.₈Al₀.₂O₁.₅ and 4H-SiC(0001), with two interfaces", "formula": "Al7Pr29C120H24O66Si120", "method": "Quenched from the melt with the learned potential PET-MAD, and partly relaxed in r²SCAN (our DFT code) with the channel's inner planes held. The barriers use this stack's line-up, HSE06 edges for the channel, and dielectric-dependent PBE0 edges for the vibrating glass. The channel is two mirrored halves, whose backs are capped with hydrogen and face each other across a gap.", "check_against_measurements": {"summary": "Barriers for holes were compared with 18 photoemission values from three groups, mostly of simple oxides on GaN. A change of insulator within one group's values was 0.63 eV off, against 1.03 eV for predicting no change, but among the metal oxides alone it was hardly better than predicting no change. Barriers for electrons failed the same check (1.6 eV off, no better than no change), and oxynitrides, the interface's own dipole and the other properties are unchecked.", "properties": {"barrier for holes": {"bar": "missed, with an error in a change of 0.63 eV, where 0.5 was allowed and predicting no change gives 1.03", "least_change_taken_as_resolved": "0.65 eV"}}, "failed": {"barrier for electrons": "an error in a change of 1.63 eV, against a bar of 0.50 and 1.60 for predicting no change"}}, "known_limit": "Against 12 measured cases on GaN and SiC, ten of this method's conduction edges were within about 0.8 eV, as often high as low. MgO's was about 3 eV too low, and that of an oxide of Al and Ti 1.5 eV too high. So a change in the barrier for electrons between insulators was no better than predicting none. Where our DFT code holds a lanthanide's 4f shell in the core, it uses pslibrary's PAW files with an added f projector. That projector was set by agreement with VASP, so a repeat in VASP isn't wholly independent.", "caveats": ["The learned potential treated Pr as La. DFT has Pr with its 4f shell in the core, so the edges leave out any 4f levels.", "By our own rule, a cell is partly crystallised if its cations' strongest Bragg peak is over half a perfect crystal's. Glassy ones have 0.15 to 0.4 of it, and some lie between.", "The hybrid's gaps of these glasses can miss those of real films by about 2 eV either way. Silica's is 9.9 eV against a measured 8.9 (Afanas'ev and Stesmans, 2000), and MgO's barriers on GaN are 2.3 eV for holes and 0.1 for electrons, against a measured 1.2 and 2.8 (Supardan and colleagues, 2019)."], "quench_ps": 13.8, "partly_crystallised": true, "strongest_bragg_peak_of_the_cations": 0.514, "barriers_ev": {"electrons": -0.11, "holes": 2.221}, "r2scan_gap_at_one_k_point_ev": 1.701, "largest_force_left_ev_angstrom": 0.061, "structure_from_learned_potential": {"lattice_angstrom": [[9.228, 5.328, 0.0], [-9.228, 5.328, 0.0], [0.0, 0.0, 46.28]], "sites_fractional": [["Si", 0.9982, 0.4968, 0.5934], ["Si", 0.165, 0.8321, 0.594], ["Si", 0.0018, 0.0079, 0.5916], ["Si", 0.1668, 0.3337, 0.5936], ["Si", 0.3341, 0.6672, 0.5933], ["Si", 0.3326, 0.1681, 0.5922], ["Si", 0.5021, 0.5023, 0.594], ["Si", 0.6719, 0.8331, 0.5916], ["Si", 0.5014, 0.9991, 0.5919], ["Si", 0.6665, 0.331, 0.5904], ["Si", 0.829, 0.6585, 0.5917], ["Si", 0.834, 0.1648, 0.589], ["C", 0.1657, 0.6661, 0.5798], ["C", 0.3328, 0.9987, 0.5798], ["C", 0.1687, 0.1699, 0.5782], ["C", 0.3342, 0.5003, 0.5799], ["C", 0.5019, 0.833, 0.5793], ["C", 0.5004, 0.3348, 0.5791], ["C", 0.6665, 0.6644, 0.5784], ["C", 0.8343, 0.9995, 0.5771], ["C", 0.6654, 0.1643, 0.5773], ["C", 0.8338, 0.4967, 0.578], ["C", 0.9982, 0.8335, 0.5804], ["C", 0.0016, 0.3335, 0.5786], ["Si", 0.1664, 0.6666, 0.5384], ["Si", 0.3329, 0.9994, 0.5382], ["Si", 0.1671, 0.1676, 0.5377], ["Si", 0.3334, 0.4999, 0.5385], ["Si", 0.5001, 0.8331, 0.538], ["Si", 0.4998, 0.334, 0.538], ["Si", 0.6662, 0.6658, 0.5377], ["Si", 0.8335, 0.9996, 0.537], ["Si", 0.666, 0.166, 0.537], ["Si", 0.8337, 0.4995, 0.5375], ["Si", 0.9997, 0.8334, 0.5384], ["Si", 0.001, 0.334, 0.5377], ["C", 0.1667, 0.5, 0.5242], ["C", 0.3333, 0.8333, 0.5242], ["C", 0.1667, 1.0, 0.5242], ["C", 0.3333, 0.3333, 0.5242], ["C", 0.5, 0.6667, 0.5242], ["C", 0.5, 0.1667, 0.5242], ["C", 0.6667, 0.5, 0.5242], ["C", 0.8333, 0.8333, 0.5242], ["C", 0.6667, 1.0, 0.5242], ["C", 0.8333, 0.3333, 0.5242], ["C", 0.0, 0.6667, 0.5242], ["C", 0.0, 0.1667, 0.5242], ["Si", 0.1667, 0.5, 0.4833], ["Si", 0.3333, 0.8333, 0.4833], ["Si", 0.1667, 1.0, 0.4833], ["Si", 0.3333, 0.3333, 0.4833], ["Si", 0.5, 0.6667, 0.4833], ["Si", 0.5, 0.1667, 0.4833], ["Si", 0.6667, 0.5, 0.4833], ["Si", 0.8333, 0.8333, 0.4833], ["Si", 0.6667, 1.0, 0.4833], ["Si", 0.8333, 0.3333, 0.4833], ["Si", 0.0, 0.6667, 0.4833], ["Si", 0.0, 0.1667, 0.4833], ["C", 0.1667, 0.6667, 0.4697], ["C", 0.3333, 0.0, 0.4697], ["C", 0.1667, 0.1667, 0.4697], ["C", 0.3333, 0.5, 0.4697], ["C", 0.5, 0.8333, 0.4697], ["C", 0.5, 0.3333, 0.4697], ["C", 0.6667, 0.6667, 0.4697], ["C", 0.8333, 0.0, 0.4697], ["C", 0.6667, 0.1667, 0.4697], ["C", 0.8333, 0.5, 0.4697], ["C", 0.0, 0.8333, 0.4697], ["C", 0.0, 0.3333, 0.4697], ["Si", 0.1667, 0.6667, 0.4289], ["Si", 0.3333, 0.0, 0.4289], ["Si", 0.1667, 0.1667, 0.4289], ["Si", 0.3333, 0.5, 0.4289], ["Si", 0.5, 0.8333, 0.4289], ["Si", 0.5, 0.3333, 0.4289], ["Si", 0.6667, 0.6667, 0.4289], ["Si", 0.8333, 0.0, 0.4289], ["Si", 0.6667, 0.1667, 0.4289], ["Si", 0.8333, 0.5, 0.4289], ["Si", 0.0, 0.8333, 0.4289], ["Si", 0.0, 0.3333, 0.4289], ["C", 1.0, 0.5, 0.4154], ["C", 0.1667, 0.8333, 0.4154], ["C", 0.0, 0.0, 0.4154], ["C", 0.1667, 0.3333, 0.4154], ["C", 0.3333, 0.6667, 0.4154], ["C", 0.3333, 0.1667, 0.4154], ["C", 0.5, 0.5, 0.4154], ["C", 0.6667, 0.8333, 0.4154], ["C", 0.5, 1.0, 0.4154], ["C", 0.6667, 0.3333, 0.4154], ["C", 0.8333, 0.6667, 0.4154], ["C", 0.8333, 0.1667, 0.4154], ["Si", 1.0, 0.5, 0.3745], ["Si", 0.1667, 0.8333, 0.3745], ["Si", 0.0, 0.0, 0.3745], ["Si", 0.1667, 0.3333, 0.3745], ["Si", 0.3333, 0.6667, 0.3745], ["Si", 0.3333, 0.1667, 0.3745], ["Si", 0.5, 0.5, 0.3745], ["Si", 0.6667, 0.8333, 0.3745], ["Si", 0.5, 1.0, 0.3745], ["Si", 0.6667, 0.3333, 0.3745], ["Si", 0.8333, 0.6667, 0.3745], ["Si", 0.8333, 0.1667, 0.3745], ["C", 0.1667, 0.6667, 0.3609], ["C", 0.3333, 0.0, 0.3609], ["C", 0.1667, 0.1667, 0.3609], ["C", 0.3333, 0.5, 0.3609], ["C", 0.5, 0.8333, 0.3609], ["C", 0.5, 0.3333, 0.3609], ["C", 0.6667, 0.6667, 0.3609], ["C", 0.8333, 0.0, 0.3609], ["C", 0.6667, 0.1667, 0.3609], ["C", 0.8333, 0.5, 0.3609], ["C", 0.0, 0.8333, 0.3609], ["C", 0.0, 0.3333, 0.3609], ["H", 0.1667, 0.6667, 0.3378], ["H", 0.3333, 0.0, 0.3378], ["H", 0.1667, 0.1667, 0.3378], ["H", 0.3333, 0.5, 0.3378], ["H", 0.5, 0.8333, 0.3378], ["H", 0.5, 0.3333, 0.3378], ["H", 0.6667, 0.6667, 0.3378], ["H", 0.8333, 0.0, 0.3378], ["H", 0.6667, 0.1667, 0.3378], ["H", 0.8333, 0.5, 0.3378], ["H", 0.0, 0.8333, 0.3378], ["H", 0.0, 0.3333, 0.3378], ["Si", 0.0013, 0.5021, 0.9997], ["Si", 0.1677, 0.8349, 0.9986], ["Si", 0.0012, 0.0025, 0.9975], ["Si", 0.1692, 0.3385, 0.9993], ["Si", 0.338, 0.6713, 0.9991], ["Si", 0.3357, 0.1728, 0.0001], ["Si", 0.4998, 0.5014, 0.9997], ["Si", 0.6687, 0.8369, 0.9996], ["Si", 0.4984, 0.0038, 0.0002], ["Si", 0.6612, 0.3325, 0.0007], ["Si", 0.833, 0.6672, 0.0024], ["Si", 0.831, 0.1686, 0.9993], ["C", 0.1681, 0.6688, 0.0131], ["C", 0.3312, 0.0026, 0.0135], ["C", 0.1662, 0.1685, 0.0128], ["C", 0.3351, 0.5037, 0.0135], ["C", 0.5026, 0.8375, 0.0136], ["C", 0.4996, 0.3363, 0.0148], ["C", 0.6658, 0.6689, 0.0137], ["C", 0.8357, 0.0031, 0.0128], ["C", 0.6663, 0.1692, 0.014], ["C", 0.8324, 0.4991, 0.0135], ["C", 0.0017, 0.8366, 0.013], ["C", 0.9996, 0.3349, 0.0133], ["Si", 0.1672, 0.6671, 0.0539], ["Si", 0.3326, 0.0002, 0.0541], ["Si", 0.1662, 0.1666, 0.0538], ["Si", 0.3336, 0.5006, 0.0541], ["Si", 0.5005, 0.8339, 0.0541], ["Si", 0.4996, 0.3336, 0.0548], ["Si", 0.6666, 0.667, 0.0544], ["Si", 0.8341, 0.0008, 0.0538], ["Si", 0.6666, 0.1669, 0.0544], ["Si", 0.8333, 0.4998, 0.0545], ["Si", 0.0003, 0.8341, 0.054], ["Si", 1.0, 0.3335, 0.054], ["C", 0.1667, 0.5, 0.0679], ["C", 0.3333, 0.8333, 0.0679], ["C", 0.1667, 1.0, 0.0679], ["C", 0.3333, 0.3333, 0.0679], ["C", 0.5, 0.6667, 0.0679], ["C", 0.5, 0.1667, 0.0679], ["C", 0.6667, 0.5, 0.0679], ["C", 0.8333, 0.8333, 0.0679], ["C", 0.6667, 1.0, 0.0679], ["C", 0.8333, 0.3333, 0.0679], ["C", 0.0, 0.6667, 0.0679], ["C", 0.0, 0.1667, 0.0679], ["Si", 0.1667, 0.5, 0.1088], ["Si", 0.3333, 0.8333, 0.1088], ["Si", 0.1667, 1.0, 0.1088], ["Si", 0.3333, 0.3333, 0.1088], ["Si", 0.5, 0.6667, 0.1088], ["Si", 0.5, 0.1667, 0.1088], ["Si", 0.6667, 0.5, 0.1088], ["Si", 0.8333, 0.8333, 0.1088], ["Si", 0.6667, 1.0, 0.1088], ["Si", 0.8333, 0.3333, 0.1088], ["Si", 0.0, 0.6667, 0.1088], ["Si", 0.0, 0.1667, 0.1088], ["C", 0.1667, 0.6667, 0.1224], ["C", 0.3333, 0.0, 0.1224], ["C", 0.1667, 0.1667, 0.1224], ["C", 0.3333, 0.5, 0.1224], ["C", 0.5, 0.8333, 0.1224], ["C", 0.5, 0.3333, 0.1224], ["C", 0.6667, 0.6667, 0.1224], ["C", 0.8333, 0.0, 0.1224], ["C", 0.6667, 0.1667, 0.1224], ["C", 0.8333, 0.5, 0.1224], ["C", 0.0, 0.8333, 0.1224], ["C", 0.0, 0.3333, 0.1224], ["Si", 0.1667, 0.6667, 0.1632], ["Si", 0.3333, 0.0, 0.1632], ["Si", 0.1667, 0.1667, 0.1632], ["Si", 0.3333, 0.5, 0.1632], ["Si", 0.5, 0.8333, 0.1632], ["Si", 0.5, 0.3333, 0.1632], ["Si", 0.6667, 0.6667, 0.1632], ["Si", 0.8333, 0.0, 0.1632], ["Si", 0.6667, 0.1667, 0.1632], ["Si", 0.8333, 0.5, 0.1632], ["Si", 0.0, 0.8333, 0.1632], ["Si", 0.0, 0.3333, 0.1632], ["C", 1.0, 0.5, 0.1767], ["C", 0.1667, 0.8333, 0.1767], ["C", 0.0, 0.0, 0.1767], ["C", 0.1667, 0.3333, 0.1767], ["C", 0.3333, 0.6667, 0.1767], ["C", 0.3333, 0.1667, 0.1767], ["C", 0.5, 0.5, 0.1767], ["C", 0.6667, 0.8333, 0.1767], ["C", 0.5, 1.0, 0.1767], ["C", 0.6667, 0.3333, 0.1767], ["C", 0.8333, 0.6667, 0.1767], ["C", 0.8333, 0.1667, 0.1767], ["Si", 1.0, 0.5, 0.2176], ["Si", 0.1667, 0.8333, 0.2176], ["Si", 0.0, 0.0, 0.2176], ["Si", 0.1667, 0.3333, 0.2176], ["Si", 0.3333, 0.6667, 0.2176], ["Si", 0.3333, 0.1667, 0.2176], ["Si", 0.5, 0.5, 0.2176], ["Si", 0.6667, 0.8333, 0.2176], ["Si", 0.5, 1.0, 0.2176], ["Si", 0.6667, 0.3333, 0.2176], ["Si", 0.8333, 0.6667, 0.2176], ["Si", 0.8333, 0.1667, 0.2176], ["C", 0.1667, 0.6667, 0.2312], ["C", 0.3333, 0.0, 0.2312], ["C", 0.1667, 0.1667, 0.2312], ["C", 0.3333, 0.5, 0.2312], ["C", 0.5, 0.8333, 0.2312], ["C", 0.5, 0.3333, 0.2312], ["C", 0.6667, 0.6667, 0.2312], ["C", 0.8333, 0.0, 0.2312], ["C", 0.6667, 0.1667, 0.2312], ["C", 0.8333, 0.5, 0.2312], ["C", 0.0, 0.8333, 0.2312], ["C", 0.0, 0.3333, 0.2312], ["H", 0.1667, 0.6667, 0.2544], ["H", 0.3333, 0.0, 0.2544], ["H", 0.1667, 0.1667, 0.2544], ["H", 0.3333, 0.5, 0.2544], ["H", 0.5, 0.8333, 0.2544], ["H", 0.5, 0.3333, 0.2544], ["H", 0.6667, 0.6667, 0.2544], ["H", 0.8333, 0.0, 0.2544], ["H", 0.6667, 0.1667, 0.2544], ["H", 0.8333, 0.5, 0.2544], ["H", 0.0, 0.8333, 0.2544], ["H", 0.0, 0.3333, 0.2544], ["O", 0.2154, 0.98, 0.7419], ["O", 0.4306, 0.2592, 0.9104], ["O", 0.3392, 0.6747, 0.6287], ["Pr", 0.0145, 0.7157, 0.8632], ["Pr", 0.553, 0.4597, 0.8761], ["O", 0.189, 0.6552, 0.7443], ["O", 0.4256, 0.4041, 0.7385], ["O", 0.9454, 0.1527, 0.8398], ["O", 0.9793, 0.6955, 0.9118], ["O", 0.36, 0.3389, 0.8419], ["O", 0.1265, 0.1197, 0.7934], ["O", 0.8212, 0.1673, 0.9642], ["O", 0.0283, 0.434, 0.9009], ["Pr", 0.7241, 0.8689, 0.85], ["O", 0.9339, 0.8915, 0.7294], ["O", 0.1711, 0.3442, 0.9646], ["O", 0.9928, 0.4914, 0.6287], ["O", 0.1525, 0.124, 0.6884], ["Pr", 0.7698, 0.2692, 0.7293], ["Pr", 0.3421, 0.0272, 0.6627], ["O", 0.2893, 0.5257, 0.6863], ["Pr", 0.9777, 0.6655, 0.7328], ["Pr", 0.2444, 0.4661, 0.7349], ["O", 0.8228, 0.1584, 0.6246], ["O", 0.4651, 0.8073, 0.7759], ["Pr", 0.8194, 0.4051, 0.9284], ["O", 0.3711, 0.8864, 0.9091], ["O", 0.6839, 0.6881, 0.7628], ["Pr", 0.0084, 0.2633, 0.7933], ["Pr", 0.3533, 0.1787, 0.7736], ["Pr", 0.0115, 0.2242, 0.9304], ["Al", 0.6274, 0.8158, 0.7643], ["Pr", 0.8052, 0.7482, 0.9355], ["Pr", 0.7198, 0.461, 0.6676], ["O", 0.7406, 0.2048, 0.6765], ["O", 0.4983, 0.2693, 0.6793], ["O", 0.791, 0.2709, 0.7834], ["O", 0.9319, 0.8543, 0.8364], ["O", 0.7198, 0.6778, 0.6901], ["O", 0.7636, 0.9537, 0.7866], ["O", 0.0041, 0.2956, 0.7402], ["Pr", 0.3432, 0.3506, 0.6636], ["O", 0.6767, 0.8355, 0.9644], ["O", 0.4951, 0.0111, 0.9657], ["Pr", 0.9303, 0.8364, 0.6541], ["O", 0.5188, 0.0148, 0.6284], ["O", 0.5374, 0.428, 0.7921], ["O", 0.6377, 0.0355, 0.8468], ["Pr", 0.9674, 0.1858, 0.6643], ["O", 0.1615, 0.8337, 0.6299], ["Al", 0.5927, 0.5014, 0.7558], ["Pr", 0.1413, 0.1216, 0.8522], ["O", 0.5074, 0.5074, 0.6297], ["O", 0.2403, 0.7569, 0.8451], ["O", 0.6655, 0.5012, 0.9212], ["Pr", 0.5969, 0.0512, 0.7972], ["O", 0.3526, 0.1953, 0.9649], ["Pr", 0.1516, 0.63, 0.6635], ["O", 0.1614, 0.3302, 0.6292], ["O", 0.6691, 0.3139, 0.626], ["O", 0.9921, 0.6844, 0.7861], ["Pr", 0.2224, 0.025, 0.9272], ["O", 0.2814, 0.4729, 0.7936], ["O", 0.0838, 0.11, 0.9007], ["O", 0.3891, 0.8473, 0.6818], ["O", 0.7368, 0.4662, 0.7479], ["O", 0.165, 0.834, 0.9635], ["O", 0.9254, 0.5026, 0.6966], ["Pr", 0.1905, 0.6649, 0.9304], ["O", 0.5079, 0.4962, 0.9648], ["O", 0.1841, 0.9532, 0.8746], ["O", 0.3465, 0.6807, 0.9644], ["Al", 0.4271, 0.4768, 0.8148], ["O", 0.7007, 0.8008, 0.8972], ["Pr", 0.7951, 0.4718, 0.8033], ["Al", 0.6806, 0.1679, 0.641], ["O", 0.6255, 0.8521, 0.7267], ["O", 0.9962, 0.5035, 0.9644], ["Al", 0.5061, 0.3525, 0.9448], ["Pr", 0.2139, 0.6614, 0.8007], ["Pr", 0.9488, 0.886, 0.7857], ["O", 0.3278, 0.1711, 0.6273], ["O", 0.6877, 0.8332, 0.6264], ["Pr", 0.4035, 0.9801, 0.863], ["O", 0.0009, 0.0309, 0.6267], ["O", 0.3984, 0.067, 0.8119], ["O", 0.756, 0.4528, 0.856], ["O", 0.6457, 0.332, 0.9654], ["Al", 0.1095, 0.984, 0.7132], ["Pr", 0.3902, 0.882, 0.731], ["Pr", 0.5314, 0.7526, 0.6628], ["O", 0.8207, 0.958, 0.6806], ["Al", 0.7696, 0.8393, 0.7105], ["O", 0.1065, 0.8417, 0.6909], ["Pr", 0.602, 0.9587, 0.9313], ["Pr", 0.8624, 0.2872, 0.8627], ["O", 0.757, 0.1775, 0.906], ["O", 0.8182, 0.6349, 0.6269], ["O", 0.5363, 0.1093, 0.7495], ["O", 0.0033, 0.9981, 0.9619], ["O", 0.0039, 0.4598, 0.8207], ["O", 0.551, 0.6295, 0.8355]]}, "structure_after_r2scan": {"lattice_angstrom": [[9.228, 5.328, 0.0], [-9.228, 5.328, 0.0], [0.0, 0.0, 46.28]], "sites_fractional": [["Si", 0.9976, 0.496, 0.5935], ["Si", 0.1646, 0.8303, 0.594], ["Si", 0.0004, 0.0058, 0.5916], ["Si", 0.1653, 0.3313, 0.5938], ["Si", 0.3335, 0.6655, 0.5933], ["Si", 0.3313, 0.1648, 0.5922], ["Si", 0.5005, 0.5009, 0.5942], ["Si", 0.671, 0.8327, 0.5919], ["Si", 0.5004, 0.9982, 0.5918], ["Si", 0.6668, 0.3294, 0.5906], ["Si", 0.8269, 0.6559, 0.592], ["Si", 0.8333, 0.1639, 0.5891], ["C", 0.1656, 0.6649, 0.5799], ["C", 0.332, 0.997, 0.5795], ["C", 0.1678, 0.1678, 0.5783], ["C", 0.3328, 0.4985, 0.58], ["C", 0.501, 0.832, 0.5794], ["C", 0.5, 0.3332, 0.5796], ["C", 0.6653, 0.6635, 0.5786], ["C", 0.8335, 0.9986, 0.5771], ["C", 0.665, 0.1632, 0.5772], ["C", 0.833, 0.4956, 0.578], ["C", 0.9971, 0.8315, 0.5807], ["C", 0.0008, 0.3325, 0.5788], ["Si", 0.1664, 0.6663, 0.5385], ["Si", 0.3328, 0.9989, 0.5382], ["Si", 0.1669, 0.1673, 0.5378], ["Si", 0.3332, 0.4994, 0.5386], ["Si", 0.5, 0.8329, 0.5381], ["Si", 0.4999, 0.3339, 0.5382], ["Si", 0.6659, 0.6656, 0.5379], ["Si", 0.8333, 0.9994, 0.5371], ["Si", 0.666, 0.1658, 0.537], ["Si", 0.8335, 0.4992, 0.5376], ["Si", 0.9994, 0.8329, 0.5385], ["Si", 0.0009, 0.3338, 0.5379], ["C", 0.1667, 0.5, 0.5242], ["C", 0.3333, 0.8333, 0.5242], ["C", 0.1667, 1.0, 0.5242], ["C", 0.3333, 0.3333, 0.5242], ["C", 0.5, 0.6667, 0.5242], ["C", 0.5, 0.1667, 0.5242], ["C", 0.6667, 0.5, 0.5242], ["C", 0.8333, 0.8333, 0.5242], ["C", 0.6667, 1.0, 0.5242], ["C", 0.8333, 0.3333, 0.5242], ["C", 0.0, 0.6667, 0.5242], ["C", 0.0, 0.1667, 0.5242], ["Si", 0.1667, 0.5, 0.4833], ["Si", 0.3333, 0.8333, 0.4833], ["Si", 0.1667, 1.0, 0.4833], ["Si", 0.3333, 0.3333, 0.4833], ["Si", 0.5, 0.6667, 0.4833], ["Si", 0.5, 0.1667, 0.4833], ["Si", 0.6667, 0.5, 0.4833], ["Si", 0.8333, 0.8333, 0.4833], ["Si", 0.6667, 1.0, 0.4833], ["Si", 0.8333, 0.3333, 0.4833], ["Si", 0.0, 0.6667, 0.4833], ["Si", 0.0, 0.1667, 0.4833], ["C", 0.1667, 0.6667, 0.4697], ["C", 0.3333, 0.0, 0.4697], ["C", 0.1667, 0.1667, 0.4697], ["C", 0.3333, 0.5, 0.4697], ["C", 0.5, 0.8333, 0.4697], ["C", 0.5, 0.3333, 0.4697], ["C", 0.6667, 0.6667, 0.4697], ["C", 0.8333, 0.0, 0.4697], ["C", 0.6667, 0.1667, 0.4697], ["C", 0.8333, 0.5, 0.4697], ["C", 0.0, 0.8333, 0.4697], ["C", 0.0, 0.3333, 0.4697], ["Si", 0.1667, 0.6667, 0.4289], ["Si", 0.3333, 0.0, 0.4289], ["Si", 0.1667, 0.1667, 0.4289], ["Si", 0.3333, 0.5, 0.4289], ["Si", 0.5, 0.8333, 0.4289], ["Si", 0.5, 0.3333, 0.4289], ["Si", 0.6667, 0.6667, 0.4289], ["Si", 0.8333, 0.0, 0.4289], ["Si", 0.6667, 0.1667, 0.4289], ["Si", 0.8333, 0.5, 0.4289], ["Si", 0.0, 0.8333, 0.4289], ["Si", 0.0, 0.3333, 0.4289], ["C", 1.0, 0.5, 0.4154], ["C", 0.1667, 0.8333, 0.4154], ["C", 0.0, 0.0, 0.4154], ["C", 0.1667, 0.3333, 0.4154], ["C", 0.3333, 0.6667, 0.4154], ["C", 0.3333, 0.1667, 0.4154], ["C", 0.5, 0.5, 0.4154], ["C", 0.6667, 0.8333, 0.4154], ["C", 0.5, 1.0, 0.4154], ["C", 0.6667, 0.3333, 0.4154], ["C", 0.8333, 0.6667, 0.4154], ["C", 0.8333, 0.1667, 0.4154], ["Si", 1.0, 0.5, 0.3745], ["Si", 0.1667, 0.8333, 0.3745], ["Si", 0.0, 0.0, 0.3745], ["Si", 0.1667, 0.3333, 0.3745], ["Si", 0.3333, 0.6667, 0.3745], ["Si", 0.3333, 0.1667, 0.3745], ["Si", 0.5, 0.5, 0.3745], ["Si", 0.6667, 0.8333, 0.3745], ["Si", 0.5, 1.0, 0.3745], ["Si", 0.6667, 0.3333, 0.3745], ["Si", 0.8333, 0.6667, 0.3745], ["Si", 0.8333, 0.1667, 0.3745], ["C", 0.1667, 0.6667, 0.3609], ["C", 0.3333, 0.0, 0.3609], ["C", 0.1667, 0.1667, 0.3609], ["C", 0.3333, 0.5, 0.3609], ["C", 0.5, 0.8333, 0.3609], ["C", 0.5, 0.3333, 0.3609], ["C", 0.6667, 0.6667, 0.3609], ["C", 0.8333, 0.0, 0.3609], ["C", 0.6667, 0.1667, 0.3609], ["C", 0.8333, 0.5, 0.3609], ["C", 0.0, 0.8333, 0.3609], ["C", 0.0, 0.3333, 0.3609], ["H", 0.1667, 0.6667, 0.3378], ["H", 0.3333, 0.0, 0.3378], ["H", 0.1667, 0.1667, 0.3378], ["H", 0.3333, 0.5, 0.3378], ["H", 0.5, 0.8333, 0.3378], ["H", 0.5, 0.3333, 0.3378], ["H", 0.6667, 0.6667, 0.3378], ["H", 0.8333, 0.0, 0.3378], ["H", 0.6667, 0.1667, 0.3378], ["H", 0.8333, 0.5, 0.3378], ["H", 0.0, 0.8333, 0.3378], ["H", 0.0, 0.3333, 0.3378], ["Si", 0.0016, 0.5004, 0.9995], ["Si", 0.1693, 0.8328, 0.9981], ["Si", 0.0006, 0.0028, 0.997], ["Si", 0.1685, 0.3377, 0.9988], ["Si", 0.3387, 0.6699, 0.9988], ["Si", 0.3344, 0.1712, 0.9997], ["Si", 0.4993, 0.4986, 0.9992], ["Si", 0.6686, 0.8378, 0.9995], ["Si", 0.4978, 0.003, 0.9997], ["Si", 0.6597, 0.3298, 0.0005], ["Si", 0.8338, 0.6668, 0.0086], ["Si", 0.8303, 0.1674, 0.999], ["C", 0.1682, 0.6673, 0.0128], ["C", 0.3303, 0.0013, 0.0131], ["C", 0.1656, 0.1676, 0.0123], ["C", 0.3359, 0.5024, 0.013], ["C", 0.5024, 0.8367, 0.0134], ["C", 0.4991, 0.3348, 0.0145], ["C", 0.666, 0.6679, 0.0133], ["C", 0.8356, 0.0023, 0.0127], ["C", 0.666, 0.1683, 0.0138], ["C", 0.8319, 0.498, 0.0133], ["C", 0.0018, 0.8355, 0.0123], ["C", 0.9992, 0.3339, 0.013], ["Si", 0.1678, 0.6668, 0.0537], ["Si", 0.3328, 1.0, 0.0538], ["Si", 0.1659, 0.1668, 0.0535], ["Si", 0.3334, 0.4998, 0.0538], ["Si", 0.5005, 0.8344, 0.0539], ["Si", 0.4988, 0.3327, 0.0546], ["Si", 0.6655, 0.6667, 0.0551], ["Si", 0.8341, 0.0013, 0.0536], ["Si", 0.6661, 0.1664, 0.0542], ["Si", 0.833, 0.4986, 0.0552], ["Si", 0.0013, 0.8349, 0.0547], ["Si", 0.0002, 0.3333, 0.0538], ["C", 0.1667, 0.5, 0.0679], ["C", 0.3333, 0.8333, 0.0679], ["C", 0.1667, 1.0, 0.0679], ["C", 0.3333, 0.3333, 0.0679], ["C", 0.5, 0.6667, 0.0679], ["C", 0.5, 0.1667, 0.0679], ["C", 0.6667, 0.5, 0.0679], ["C", 0.8333, 0.8333, 0.0679], ["C", 0.6667, 1.0, 0.0679], ["C", 0.8333, 0.3333, 0.0679], ["C", 0.0, 0.6667, 0.0679], ["C", 0.0, 0.1667, 0.0679], ["Si", 0.1667, 0.5, 0.1088], ["Si", 0.3333, 0.8333, 0.1088], ["Si", 0.1667, 1.0, 0.1088], ["Si", 0.3333, 0.3333, 0.1088], ["Si", 0.5, 0.6667, 0.1088], ["Si", 0.5, 0.1667, 0.1088], ["Si", 0.6667, 0.5, 0.1088], ["Si", 0.8333, 0.8333, 0.1088], ["Si", 0.6667, 1.0, 0.1088], ["Si", 0.8333, 0.3333, 0.1088], ["Si", 0.0, 0.6667, 0.1088], ["Si", 0.0, 0.1667, 0.1088], ["C", 0.1667, 0.6667, 0.1224], ["C", 0.3333, 0.0, 0.1224], ["C", 0.1667, 0.1667, 0.1224], ["C", 0.3333, 0.5, 0.1224], ["C", 0.5, 0.8333, 0.1224], ["C", 0.5, 0.3333, 0.1224], ["C", 0.6667, 0.6667, 0.1224], ["C", 0.8333, 0.0, 0.1224], ["C", 0.6667, 0.1667, 0.1224], ["C", 0.8333, 0.5, 0.1224], ["C", 0.0, 0.8333, 0.1224], ["C", 0.0, 0.3333, 0.1224], ["Si", 0.1667, 0.6667, 0.1632], ["Si", 0.3333, 0.0, 0.1632], ["Si", 0.1667, 0.1667, 0.1632], ["Si", 0.3333, 0.5, 0.1632], ["Si", 0.5, 0.8333, 0.1632], ["Si", 0.5, 0.3333, 0.1632], ["Si", 0.6667, 0.6667, 0.1632], ["Si", 0.8333, 0.0, 0.1632], ["Si", 0.6667, 0.1667, 0.1632], ["Si", 0.8333, 0.5, 0.1632], ["Si", 0.0, 0.8333, 0.1632], ["Si", 0.0, 0.3333, 0.1632], ["C", 1.0, 0.5, 0.1767], ["C", 0.1667, 0.8333, 0.1767], ["C", 0.0, 0.0, 0.1767], ["C", 0.1667, 0.3333, 0.1767], ["C", 0.3333, 0.6667, 0.1767], ["C", 0.3333, 0.1667, 0.1767], ["C", 0.5, 0.5, 0.1767], ["C", 0.6667, 0.8333, 0.1767], ["C", 0.5, 1.0, 0.1767], ["C", 0.6667, 0.3333, 0.1767], ["C", 0.8333, 0.6667, 0.1767], ["C", 0.8333, 0.1667, 0.1767], ["Si", 1.0, 0.5, 0.2176], ["Si", 0.1667, 0.8333, 0.2176], ["Si", 0.0, 0.0, 0.2176], ["Si", 0.1667, 0.3333, 0.2176], ["Si", 0.3333, 0.6667, 0.2176], ["Si", 0.3333, 0.1667, 0.2176], ["Si", 0.5, 0.5, 0.2176], ["Si", 0.6667, 0.8333, 0.2176], ["Si", 0.5, 1.0, 0.2176], ["Si", 0.6667, 0.3333, 0.2176], ["Si", 0.8333, 0.6667, 0.2176], ["Si", 0.8333, 0.1667, 0.2176], ["C", 0.1667, 0.6667, 0.2312], ["C", 0.3333, 0.0, 0.2312], ["C", 0.1667, 0.1667, 0.2312], ["C", 0.3333, 0.5, 0.2312], ["C", 0.5, 0.8333, 0.2312], ["C", 0.5, 0.3333, 0.2312], ["C", 0.6667, 0.6667, 0.2312], ["C", 0.8333, 0.0, 0.2312], ["C", 0.6667, 0.1667, 0.2312], ["C", 0.8333, 0.5, 0.2312], ["C", 0.0, 0.8333, 0.2312], ["C", 0.0, 0.3333, 0.2312], ["H", 0.1667, 0.6667, 0.2544], ["H", 0.3333, 0.0, 0.2544], ["H", 0.1667, 0.1667, 0.2544], ["H", 0.3333, 0.5, 0.2544], ["H", 0.5, 0.8333, 0.2544], ["H", 0.5, 0.3333, 0.2544], ["H", 0.6667, 0.6667, 0.2544], ["H", 0.8333, 0.0, 0.2544], ["H", 0.6667, 0.1667, 0.2544], ["H", 0.8333, 0.5, 0.2544], ["H", 0.0, 0.8333, 0.2544], ["H", 0.0, 0.3333, 0.2544], ["O", 0.2226, 0.9551, 0.7394], ["O", 0.4327, 0.2415, 0.9103], ["O", 0.3391, 0.6714, 0.6288], ["Pr", 0.0105, 0.6934, 0.8641], ["Pr", 0.5528, 0.422, 0.8733], ["O", 0.1933, 0.6351, 0.7444], ["O", 0.4238, 0.3769, 0.7398], ["O", 0.939, 0.1223, 0.8391], ["O", 0.9645, 0.6714, 0.9127], ["O", 0.3512, 0.3083, 0.8412], ["O", 0.1251, 0.09, 0.7922], ["O", 0.8192, 0.163, 0.9638], ["O", 0.028, 0.4215, 0.9014], ["Pr", 0.72, 0.8465, 0.85], ["O", 0.9345, 0.8633, 0.7304], ["O", 0.17, 0.3454, 0.964], ["O", 0.9924, 0.4921, 0.6288], ["O", 0.1558, 0.0988, 0.687], ["Pr", 0.7741, 0.2536, 0.7289], ["Pr", 0.3403, 0.0137, 0.6627], ["O", 0.2862, 0.5046, 0.6858], ["Pr", 0.9842, 0.6478, 0.7329], ["Pr", 0.2458, 0.4447, 0.7345], ["O", 0.8212, 0.1565, 0.6245], ["O", 0.464, 0.7825, 0.7768], ["Pr", 0.8173, 0.3959, 0.928], ["O", 0.3706, 0.8672, 0.909], ["O", 0.6801, 0.6585, 0.7646], ["Pr", 0.0111, 0.2383, 0.793], ["Pr", 0.3528, 0.1485, 0.7731], ["Pr", 0.0085, 0.212, 0.9311], ["Al", 0.6242, 0.786, 0.7655], ["Pr", 0.7836, 0.729, 0.9349], ["Pr", 0.7275, 0.4553, 0.6673], ["O", 0.7427, 0.1893, 0.6769], ["O", 0.504, 0.2587, 0.6775], ["O", 0.7933, 0.2435, 0.7828], ["O", 0.9245, 0.8253, 0.8373], ["O", 0.7188, 0.6611, 0.6888], ["O", 0.7591, 0.9226, 0.788], ["O", 0.0068, 0.2764, 0.7398], ["Pr", 0.3407, 0.3322, 0.6622], ["O", 0.6758, 0.8316, 0.9644], ["O", 0.4925, 0.0107, 0.9653], ["Pr", 0.9349, 0.8306, 0.6536], ["O", 0.5152, 0.0144, 0.6283], ["O", 0.537, 0.3963, 0.7929], ["O", 0.6337, 0.0111, 0.8463], ["Pr", 0.9619, 0.17, 0.6632], ["O", 0.1615, 0.8303, 0.6301], ["Al", 0.5921, 0.4729, 0.7568], ["Pr", 0.1362, 0.0953, 0.8522], ["O", 0.5022, 0.5064, 0.6303], ["O", 0.2288, 0.7246, 0.8451], ["O", 0.6559, 0.488, 0.9193], ["Pr", 0.5986, 0.027, 0.7965], ["O", 0.351, 0.1943, 0.9644], ["Pr", 0.1541, 0.621, 0.6637], ["O", 0.159, 0.3244, 0.6295], ["O", 0.6728, 0.3111, 0.6261], ["O", 0.9948, 0.6626, 0.7862], ["Pr", 0.2248, 0.0183, 0.9269], ["O", 0.2804, 0.4481, 0.7931], ["O", 0.0933, 0.109, 0.9004], ["O", 0.391, 0.8331, 0.6822], ["O", 0.7418, 0.4467, 0.748], ["O", 0.1633, 0.8289, 0.963], ["O", 0.9268, 0.4838, 0.6966], ["Pr", 0.1848, 0.6531, 0.9314], ["O", 0.5178, 0.4983, 0.9642], ["O", 0.1816, 0.9321, 0.8755], ["O", 0.3488, 0.6782, 0.9641], ["Al", 0.4242, 0.4487, 0.8147], ["O", 0.707, 0.8119, 0.899], ["Pr", 0.8003, 0.4453, 0.8021], ["Al", 0.6785, 0.1622, 0.6416], ["O", 0.625, 0.8248, 0.7279], ["O", 0.9901, 0.5005, 0.9644], ["Al", 0.5054, 0.3456, 0.9442], ["Pr", 0.2105, 0.6343, 0.8001], ["Pr", 0.9424, 0.8576, 0.7869], ["O", 0.3251, 0.161, 0.6273], ["O", 0.6869, 0.835, 0.6268], ["Pr", 0.394, 0.9436, 0.8614], ["O", 0.9986, 0.0262, 0.6268], ["O", 0.3944, 0.0326, 0.8111], ["O", 0.762, 0.4272, 0.8545], ["O", 0.6481, 0.3332, 0.9652], ["Al", 0.1084, 0.9595, 0.7126], ["Pr", 0.3965, 0.8609, 0.7313], ["Pr", 0.5287, 0.7294, 0.6621], ["O", 0.8281, 0.9436, 0.6824], ["Al", 0.7712, 0.8181, 0.7108], ["O", 0.0971, 0.8145, 0.6897], ["Pr", 0.5993, 0.9522, 0.9315], ["Pr", 0.869, 0.2671, 0.8629], ["O", 0.7551, 0.1685, 0.9061], ["O", 0.8138, 0.6299, 0.6272], ["O", 0.5382, 0.0904, 0.7496], ["O", 0.0029, 0.9948, 0.9614], ["O", 0.0055, 0.4302, 0.8197], ["O", 0.5482, 0.5986, 0.8368]]}, "definitions": "The barrier for holes is the channel's valence edge less the insulator's, and that for electrons is the insulator's conduction edge less the channel's. By our own rule, the glass's valence edge passes over one filled level for every 20 anions, which in oxides usually puts it 0.2 to 0.7 eV under the highest, and with nitrogen can put it further. Its conduction edge passes over up to as many empty levels that are spread over fewer than ten atoms.", "run_times": ["r²SCAN and HSE06 on the channel's crystal in our DFT code (8 atoms): 8 s on 16 vCPUs (Intel Xeon).", "melt, quench and vibrations of the glass with PET-MAD, 6 runs (100 atoms): 2,205 to 2,374 s each on 4 vCPUs (AMD EPYC).", "r²SCAN relaxation of the glass in our DFT code, 6 runs (100 atoms): 181 to 1,459 s each on 16 vCPUs (AMD EPYC, Intel Xeon).", "levels of the glass in our DFT code, once with HSE06 and twice with dielectric-dependent PBE0, 6 runs (100 atoms): 278 to 537 s each on 16 vCPUs (AMD EPYC, Intel Xeon).", "melt and quench of the insulator on the channel with PET-MAD, 10 runs (270 atoms): 1,106 to 2,101 s each on 16 vCPUs (AMD EPYC).", "r²SCAN relaxation of the stack in our DFT code, 10 runs (366 atoms): 326 to 868 s each on 16 vCPUs (Intel Xeon)."]}